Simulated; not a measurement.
{"formula": "Cs2Ni(SO4)2·6H2O", "space_group": "P2_1/c", "property": "orbital make-up of the electronic states", "method": {"name": "r²SCAN+U (U = 2.4 eV on Ni), with Löwdin's projections of the states", "program": "our DFT code", "known_error": "In our tests on eleven compounds of Cr to Ni, VASP's U, which acts on other orbitals than our DFT code's, gave the d states 1 to 9 points more of the valence edge, in one made the lowest empty state another band's, and moved the d states' centre up by up to 0.4 eV and the anion's p down by up to 0.6 in the five where those were compared, while another choice of orbitals often changes a share by 10 to 60% of itself."}, "notes": ["Our DFT code projects the states on free atoms' orbitals, made orthogonal by Löwdin's method, and our own script averages over energy, so counts and shares are approximate.", "A shell's centre is the mean energy of the middle 80% of its filled states, over all its element's atoms, and its marks are the means around their 10% and 90% points. Its count includes its share of the bonds, so a formally empty shell has one too.", "What a shell has below the lowest energy that is counted, as in the 2s bands of N, O and F, is left out, so its count can be short.", "Energies are from the valence-band top, and states are counted down to −12 eV, or −17 for Cs 5p. A shell may have gaps between its marks, so its centre is a mean and needn't be a level. Weight in a distant band can pull a mark far out, and the centre too.", "The U lowers the filled states of the shell that it acts on and raises the empty ones, so these figures depend on its size.", "The shares of the highest filled and the lowest empty state are means over any states that are degenerate with them. Those within 0.3 eV can differ, since a flatter band nearby can outweigh that state.", "The rest of the states lies in shells that aren't named, such as most elements' outer s, or in no orbital, as between the atoms. Most metals' empty p shells aren't projected on, so their neighbours' counts and shares take in part of that weight.", "The empty d shell of Cs isn't projected on, so the other atoms' shares take in part of that weight.", "These states are calculated without spin–orbit coupling, which would split Cs 5p.", "The remaining notes are on the crystal's structure and ground state.", "In our tests on oxides of divalent Mn or Ni, the gap in r²SCAN with a U was mostly too narrow, by up to 1.8 eV.", "r²SCAN+U can choose the wrong magnetic order, or give one to a crystal that really has none."], "caution": "The crystal's structure or ground state is in some doubt; see the notes after the results.", "values": {"filled_shells": {"Cs 5p": {"electrons_per_atom": 6.0, "centre_eV": -5.82, "lower_mark_eV": -6.2, "upper_mark_eV": -4.7}, "Ni 3d": {"electrons_per_atom": 8.2, "centre_eV": -1.81, "lower_mark_eV": -4.7, "upper_mark_eV": -0.5}, "H 1s": {"electrons_per_atom": 0.4, "centre_eV": -7.08, "lower_mark_eV": -8.3, "upper_mark_eV": -4.3}, "S 3p": {"electrons_per_atom": 1.2, "centre_eV": -5.69, "lower_mark_eV": -7.0, "upper_mark_eV": -3.8}, "O 2p": {"electrons_per_atom": 5.0, "centre_eV": -3.15, "lower_mark_eV": -7.2, "upper_mark_eV": -0.3}}, "shares_within_0.3_eV_of_the_valence_band_top_percent": {"O 2p": 94, "Ni 3d": 4, "the rest": 2}, "shares_within_0.3_eV_of_the_conduction_band_bottom_percent": {"Ni 3d": 86, "O 2p": 8, "H 1s": 1, "the rest": 4}, "shares_of_the_highest_filled_state_percent": {"O 2p": 80, "Ni 3d": 18, "the rest": 2}, "shares_of_the_lowest_empty_state_percent": {"Ni 3d": 87, "O 2p": 8, "H 1s": 1, "the rest": 5}, "other_spins_edge_below_the_valence_band_top_eV": 0.1, "other_spins_edge_above_the_conduction_band_bottom_eV": 0.63, "top_and_bottom_have_opposite_spins": true}, "structure": {"cell": {"a": 6.362, "b": 12.742, "c": 9.227, "beta": 106.95}, "sites": [["Cs", "4e", 0.3545, 0.1452, 0.6304], ["Ni", "2a", 0, 0, 0], ["H", "4e", 0.015, 0.681, 0.6491], ["H", "4e", 0.0735, 0.5942, 0.7744], ["H", "4e", 0.0845, 0.1282, 0.2347], ["H", "4e", 0.3145, 0.0976, 0.2079], ["H", "4e", 0.3078, 0.6384, 0.5234], ["H", "4e", 0.333, 0.5581, 0.404], ["S", "4e", 0.2588, 0.6456, 0.1037], ["O", "4e", 0.0122, 0.1071, 0.8313], ["O", "4e", 0.0586, 0.6825, 0.1412], ["O", "4e", 0.158, 0.1112, 0.158], ["O", "4e", 0.1978, 0.5782, 0.9675], ["O", "4e", 0.2942, 0.563, 0.499], ["O", "4e", 0.3864, 0.7374, 0.0786], ["O", "4e", 0.3984, 0.5836, 0.2331]], "relaxed_in": "r²SCAN+U (U = 2.4 eV on Ni)", "starting_structure": "a measured one from the Crystallography Open Database"}, "ground_state": {"method": "r²SCAN+U", "program": "our DFT code", "energy_above_hull_meV_per_atom": 0, "magnetic_order": "ferromagnetic", "kind_of_order_is_decided_in_this_method": false}, "notes_on_the_results": {"notes": ["The highest energy at which Cs 5p holds most of the states is −5.73 eV, with no empty range between that and the next filled states.", "The remaining notes are on the crystal's structure and ground state.", "The magnetic order is undecided, since the lowest states are too close to rank with confidence."]}, "run_times": {"this_property": ["Our DFT code, r²SCAN+U single point with density of states (62 atoms, 36 k-points, 315-point k-mesh for the density of states, spin-polarised): 7.0 min on 16 vCPUs (AMD EPYC)."]}}